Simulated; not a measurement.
{"formula": "Ba6Y2Fe4O15", "space_group": "P2/c", "property": "Bader charges", "method": {"name": "r²SCAN+U (U = 2.5 eV on Fe), with Bader's analysis of the density", "program": "our DFT code", "known_error": "In our tests on over 100 crystals, our DFT code's and VASP's mean charges of an element differed by 0.01 e in the median, and by about 0.3 e at most, in perchlorates, where our DFT code's match a calculation with all the electrons."}, "notes": ["Sites are numbered by element in the order of the structure's list, and are given only where an element's atoms differ by 0.05 e or more.", "A Bader charge is not an oxidation state: in a salt it's usually smaller, and in an alloy it also counts how the atoms share the space.", "Our own script averages the atoms' charges, and gives any maximum of the density on a bond between two like atoms of a non-metal or metalloid to those atoms.", "The remaining notes are on the crystal's structure and ground state.", "In our tests on oxides, the gap in r²SCAN with a U missed measured ones by 0.5 eV on average, and was about as often too wide as too narrow.", "r²SCAN+U can choose the wrong magnetic order, or give one to a crystal that really has none."], "structure": {"cell": {"a": 8.047, "b": 5.989, "c": 18.468, "beta": 91.18}, "sites": [["Ba", "2e", 0, 0.2137, 0.25], ["Ba", "2f", 0.5, 0.1651, 0.25], ["Ba", "4g", 0.0252, 0.2512, 0.5892], ["Ba", "4g", 0.4982, 0.2539, 0.5773], ["Y", "4g", 0.2461, 0.2473, 0.409], ["Fe", "4g", 0.2301, 0.2797, 0.7653], ["Fe", "4g", 0.2452, 0.2453, 0.0601], ["O", "2e", 0, 0.7048, 0.25], ["O", "4g", 0.0417, 0.2678, 0.1094], ["O", "4g", 0.2309, 0.4809, 0.991], ["O", "4g", 0.2326, 0.016, 0.5033], ["O", "4g", 0.2519, 0.0607, 0.8391], ["O", "4g", 0.2744, 0.4391, 0.3049], ["O", "4g", 0.3067, 0.1616, 0.6802], ["O", "4g", 0.4715, 0.2584, 0.0891]], "relaxed_in": "r²SCAN+U (U = 2.5 eV on Fe)", "starting_structure": "a calculated one from the Materials Project"}, "values": {"mean_charges_e": {"Ba": 1.57, "Y": 2.2, "Fe": 1.73, "O": -1.38}, "charges_of_unlike_sites_e": {"O1": -1.32, "O2": -1.4, "O3": -1.39, "O4": -1.38, "O5": -1.4, "O6": -1.39, "O7": -1.35, "O8": -1.38}, "mean_basin_volumes_Å3": {"Ba": 24.0, "Y": 12.2, "Fe": 10.0, "O": 15.8}}, "ground_state": {"method": "r²SCAN+U", "program": "our DFT code", "energy_above_hull_meV_per_atom": 0, "magnetic_order": "antiferromagnetic"}, "run_times": {"this_property": ["Our DFT code, r²SCAN+U single point with Bader charges (108 atoms, 24 k-points, spin-polarised): 3.9 min on 32 vCPUs (AMD EPYC)."]}}